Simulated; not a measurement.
{"formula": "Sr2AgO2F", "space_group": "R-3m", "property": "Seebeck coefficient against doping and temperature", "of": {"carriers": "holes"}, "method": {"name": "Boltzmann equation at a constant relaxation time, on HSE06's bands with spin–orbit coupling, as our own script fitted them to its levels and r²SCAN's", "program": "The DFT code and BoltzTraP2 26.3.1", "known_error": "In our only tests with gaps over 1 eV in r²SCAN, on three oxides and TiCoSb, whose gaps reach 2.2 eV, it fell short of all 14 measured coefficients, typically by a third. Our checks add no k-points between the lines that a note describes, so a value can occasionally be off by several times what they show, above all where many bands cross near an edge, as in a supercell."}, "notes": ["Each mass is that of one parabolic band with as many holes and the same conductivity or Seebeck coefficient.", "While one sign of carrier conducts, the coefficient depends on how the relaxation time changes with energy, and not on its length. The second set of values has scattering in proportion to the density of states, which in doped crystals missed measurements by more, nearly always falling short, and sometimes had the wrong sign.", "Doping only moves the Fermi level in the static crystal's bands, which is crude at 10²¹ per cm³. Phonon drag and polarons are left out, and whether the crystal can be so doped or so heated isn't calculated.", "The remaining notes are on the crystal's structure and ground state.", "r²SCAN puts Cu's and Ag's filled d levels too high, so such a compound's gap is typically 0.8 to 1.5 eV too narrow, and can close."], "caution": "Some of these results are doubtful; see the notes after them.", "values": {"net_doping_per_cm3": [1e+18, 1e+19, 1e+20, 1e+21], "seebeck_coefficient_microvolt_per_K": {"300 K": [768, 570, 371, 173], "600 K": [807, 608, 410, 207], "900 K": [827, 629, 430, 229]}, "seebeck_coefficient_with_scattering_by_density_of_states_microvolt_per_K": {"300 K": [767, 568, 371, 182], "600 K": [820, 622, 423, 222], "900 K": [832, 634, 435, 232]}, "seebeck_coefficient_by_axis_microvolt_per_K": {"a": {"300 K": [768, 570, 372, 173], "600 K": [808, 609, 410, 208], "900 K": [828, 630, 431, 230]}, "c": {"300 K": [753, 554, 355, 147], "600 K": [767, 569, 369, 161], "900 K": [783, 584, 385, 181]}}, "conductivity_over_relaxation_time_1e18_per_ohm_m_s": {"300 K": [0.0086, 0.086, 0.87, 8.9], "600 K": [0.0085, 0.085, 0.85, 8.4], "900 K": [0.0076, 0.076, 0.76, 7.4]}, "conductivity_over_relaxation_time_by_axis_1e18_per_ohm_m_s": {"a": {"300 K": [0.013, 0.13, 1.3, 13], "600 K": [0.012, 0.12, 1.2, 12], "900 K": [0.011, 0.11, 1.1, 11]}, "c": {"300 K": [0.00077, 0.0077, 0.078, 0.78], "600 K": [0.0006, 0.006, 0.06, 0.55], "900 K": [0.00045, 0.0045, 0.044, 0.4]}}, "fermi_level_below_the_valence_band_top_eV": {"300 K": [-0.17, -0.11, -0.05, 0.02], "600 K": [-0.39, -0.27, -0.15, -0.01], "900 K": [-0.61, -0.43, -0.25, -0.06]}, "conductivity_mass_in_electron_masses": {"300 K": [3.3, 3.3, 3.3, 3.2], "600 K": [3.3, 3.3, 3.3, 3.4], "900 K": [3.7, 3.7, 3.7, 3.8]}, "seebeck_mass_in_electron_masses": {"300 K": [8.4, 8.4, 8.3, 7.5], "600 K": [5.7, 5.7, 5.6, 5.1], "900 K": [4.4, 4.4, 4.4, 4.1]}, "highest_power_factor_over_relaxation_time_1e10_W_per_m_K2_s": {"300 K": 26, "600 K": 36, "900 K": 39}, "doping_at_that_power_factor_per_cm3": {"300 K": 1e+21, "600 K": 1e+21, "900 K": 1e+21}, "seebeck_coefficient_at_that_power_factor_microvolt_per_K": {"300 K": 173, "600 K": 207, "900 K": 229}, "gap_of_these_bands_eV": 3.82}, "structure": {"cell": {"a": 3.905, "c": 26.203}, "sites": [["Ag", "3a", 0, 0, 0], ["Sr", "6c", 0, 0, 0.2283], ["O", "6c", 0, 0, 0.0778], ["F", "3b", 0, 0, 0.5]], "relaxed_in": "r²SCAN", "starting_structure": "a guess, made by putting other elements into a structure that a learned potential had relaxed, and scaling its cell"}, "ground_state": {"method": "r²SCAN", "program": "dft", "energy_above_hull_meV_per_atom": 84, "magnetic_order": "none"}, "notes_on_the_results": {"notes": ["The bands are r²SCAN's, corrected by a fit to HSE06's own levels at 56 k-points. Near the edges the fit misses a point that is left out of it by about 4 meV, on average.", "The bands have a gap of 3.82 eV, against a gap of 2.91 eV in r²SCAN with spin–orbit coupling.", "Within 0.3 eV of their top, the valence bands have maxima at a point near k = (0.32, 0.32, 0) (2 valleys) and at the zone-boundary point k = (0.5, 0, 0.5) (3 valleys, 0.28 eV lower). Here k is in the reciprocal axes of the conventional cell. Valleys with a barrier of under 15 meV between them count as one. Where two bands cross, the interpolation can make the crossing look like a valley.", "The sums count the calculated bands' states within 1.2 eV of the band edges, with BoltzTraP2's limit on the Fermi function's argument (fd._FD_XMAX) set to 60. For the second set, our script finds the mean squared velocity at each energy in bins of 0.005 meV, on up to eight randomly shifted k-meshes.", "BoltzTraP2 interpolated the bands from 476 k-points that symmetry leaves distinct, and misses further points near the edges by about 1 meV. The crystal's lattice planes lie up to 8.7 Å apart, so each k-point near a band edge was put on a line of 12 across the zone, at right angles to those planes. As a check, the sums were repeated with lines of half as many, and with a Fourier series that is smoother from one line to the next, each time with other random shifts. That changes the given tables of Seebeck coefficients and conductivities by 1% or less, with a coefficient's size taken as at least 86 μV/K and at most 500.", "The values without an axis are for grains of all orientations side by side. It can conduct under 5% as well along c as it does at best, so the coefficient there is of little use.", "The highest power factor is sought among the dopings of 10¹⁷ to 10²¹ per cm³ that give the coefficient the carriers' own sign, and leave the Fermi level within 0.5 eV of the gap. At 300, 600 and 900 K it is still rising at one of those limits."]}, "run_times": {"this_property": ["r²SCAN+SOC single point with band energies, 3 runs (6 atoms, 100 k-points): from 11 s (bands at 41 k-points) to 21 s (bands at 115 k-points) on 16 vCPUs (Intel Xeon), summing to 44 s.", "r²SCAN+SOC single point with band energies, 2 runs (6 atoms, 100 k-points): 16 s (bands at 12 k-points) and 19 s (bands at 8 k-points) on 4 vCPUs (Intel Xeon).", "Gaussian-process model of a hybrid's correction to the bands, 3 runs: 1 s each on 4 vCPUs (AMD EPYC), summing to 3 s.", "HSE06+SOC single point with band energies, 2 runs (6 atoms, 49 k-points, light settings): 32 s (bands at 28 k-points) and 98 s (bands at 20 k-points) on 16 vCPUs.", "r²SCAN+SOC single point with band energies, 2 runs (6 atoms, 100 k-points): 12 s (bands at 154 k-points) and 13 s (bands at 155 k-points) on 16 vCPUs (Intel Xeon).", "BoltzTraP2, band interpolation and Boltzmann transport, 3 runs (6 atoms, 5 bands): from 15 s (274 irreducible k-points) to 26 s (476 irreducible k-points) on 4 vCPUs (AMD EPYC), summing to 59 s.", "BoltzTraP2, band interpolation and search for valleys (6 atoms, 5 bands, 173 irreducible k-points): 5 s on 4 vCPUs (AMD EPYC).", "Together these used 60 vCPU-minutes."]}}